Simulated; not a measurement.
{"material": "amorphous Si₄₄H₃₃N₂₃ at 2.417 g/cm³", "family": "covalent amorphous films", "design": {"base": "Si", "second": "N", "second_percent": 23, "third": "H", "third_percent": 33, "fourth": null, "fourth_percent": 0, "packing": 101}, "nominal_atomic_percent": {"H": 33.0, "N": 23.0, "Si": 44.0}, "method": "One cell of this glass, which learned potentials quenched from the melt and DFT then relaxed. One cell's values scatter about the glass's. Springs hindered gas molecules from forming while it was hot, and where there is Si they also hinder any O from bonding to C or H. The density is an input. So fast a quench leaves far more dangling bonds than a real film has, and the composition may really crystallise or unmix. VASP then calculated the cells in r²SCAN+rVV10 at one k-point, without spin. A cell counts as relaxed if no force is over 0.15 eV/Å. A learned potential proposes how the ions follow a strain or a field, and directions in which it slides are pinned. That can leave one cell's modulus a fifth too high. The moduli are Voigt's averages, an upper bound. Neighbours are counted within 0.4 Å of the sum of their covalent radii but not across four-membered rings, and their means are over the atoms other than hydrogen. The mean bond length averages each kind of bond's median, and leaves out bonds to hydrogen. The formation energy is from the elements' crystals and molecules, whose runs had their own cutoff and k-meshes, with no correction. The electrons' responses are plain r²SCAN's. The spectrum is of independent electrons on a finer mesh, with the empty bands raised by HSE06's shift. The index is at 633 nm, from ε∞ in a finite field, with that spectrum's dispersion. A defect's absorption can pull a cell's index below √ε∞.", "check_against_measurements": {"summary": "Against measurements on deposited films, at their measured densities, this method's mean error, and its root-mean-square error in a change, were: Young's modulus 15% high and 31% (9 cases, and 4 with no value); index 31% high and 76% (10 cases, and 7 with no value); dielectric constant κ 4% low and 23% (13 cases, and 1 with no value). Over amorphous materials of all sorts, they were 1% high and 2% for 50 bond lengths, and 1% high and 13% for 53 coordination numbers. The index did no better than predicting no change. No formation energy or thermal conductivity was compared.", "properties": {"Young's modulus": {"bar": "missed, with an error in a change of 31%, against a bar of 22% and 143% for predicting no change", "least_change_taken_as_resolved": "37%"}, "dielectric constant κ": {"bar": "missed, with an error in a change of 23%, against a bar of 15% and 40% for predicting no change", "least_change_taken_as_resolved": "27%"}, "mean bond length": {"bar": "missed, with an error in a change of 2.7% among films, against a bar of 2% and 22% for predicting no change", "least_change_taken_as_resolved": "4%"}, "mean coordination number": {"bar": "missed, with an error in a change of 13% (15% among films), against a bar of 10% and 69% for predicting no change", "least_change_taken_as_resolved": "17%"}}, "failed": {"refractive index": "an error in a change of 76%, against a bar of 3.5% and 18% for predicting no change"}}, "atoms_in_the_cell": {"H": 42, "N": 30, "Si": 57}, "density_g_per_cm3": 2.417, "youngs_modulus_gpa": 123.137, "mean_coordination": 3.667, "mean_bond_length_angstrom": 1.95, "formation_energy_ev_per_atom": -0.318, "pressure_gpa": 5.413, "static_dielectric_constant": 10.715, "refractive_index": 2.71, "bulk_modulus_gpa": 86.269, "shear_modulus_gpa": 48.782, "electronic_dielectric_constant": 7.247, "hse06_gap_between_levels_at_gamma_ev": 1.006, "failures": [], "structure_from_the_learned_potential": {"cubic_cell_side_angstrom": 11.234, "positions_angstrom": {"H": [[4.536, 1.251, 7.592], [0.763, 11.03, 10.458], [3.311, 2.895, 8.216], [5.593, 2.916, 0.356], [5.913, 6.304, 2.7], [7.736, 2.414, 10.66], [3.543, 4.649, 6.88], [4.04, 8.098, 7.288], [6.734, 6.287, 4.776], [2.625, 0.617, 9.23], [8.26, 9.522, 3.047], [2.366, 3.878, 2.336], [3.519, 3.274, 10.455], [5.719, 7.447, 6.488], [8.075, 7.751, 1.276], [3.795, 5.602, 2.264], [4.898, 9.692, 6.455], [7.643, 2.379, 1.662], [0.889, 0.158, 2.248], [10.191, 5.525, 7.07], [10.062, 1.286, 6.737], [8.057, 2.43, 6.615], [0.805, 2.398, 1.654], [7.158, 8.045, 4.487], [8.104, 4.777, 6.778], [1.097, 9.523, 0.968], [9.357, 2.371, 4.586], [8.524, 6.265, 5.722], [11.132, 10.131, 3.321], [9.97, 3.591, 6.036], [6.597, 1.392, 7.78], [0.046, 0.321, 4.299], [8.853, 3.912, 10.391], [9.296, 3.655, 2.52], [10.363, 3.227, 0.806], [3.467, 5.241, 0.342], [7.658, 4.137, 4.884], [5.109, 8.442, 2.061], [4.646, 4.252, 3.548], [9.828, 0.445, 3.332], [4.981, 4.431, 1.371], [10.101, 1.248, 1.052]], "N": [[1.04, 4.304, 7.044], [0.417, 6.479, 8.886], [2.697, 0.989, 0.582], [1.792, 7.17, 0.012], [2.469, 2.083, 6.303], [3.863, 9.21, 4.157], [2.319, 5.463, 4.335], [0.788, 0.445, 4.976], [7.212, 4.034, 3.976], [3.365, 9.534, 0.083], [2.329, 9.833, 6.469], [0.305, 5.286, 2.241], [1.28, 8.041, 4.118], [1.893, 6.94, 6.684], [11.039, 5.816, 5.09], [2.297, 8.501, 9.005], [10.611, 8.112, 1.984], [1.136, 4.309, 10.956], [5.16, 3.019, 5.714], [2.808, 5.375, 9.095], [4.402, 10.928, 2.292], [4.292, 0.449, 5.102], [9.015, 6.122, 3.164], [2.688, 1.687, 3.361], [10.828, 8.675, 10.395], [5.581, 1.924, 3.15], [0.711, 3.277, 4.372], [9.914, 5.784, 0.429], [7.43, 4.962, 1.23], [9.906, 8.246, 4.71]], "Si": [[7.326, 10.814, 1.008], [9.986, 9.247, 6.135], [6.283, 2.356, 10.409], [9.49, 0.076, 0.381], [7.223, 9.468, 4.11], [5.145, 9.557, 3.045], [9.221, 9.06, 9.755], [7.112, 1.321, 2.559], [7.424, 8.589, 0.22], [2.385, 8.476, 1.007], [4.22, 0.941, 3.445], [1.72, 0.93, 10.372], [11.049, 8.702, 3.542], [8.989, 7.947, 7.803], [1.439, 2.704, 7.619], [11.023, 0.87, 7.796], [5.749, 9.83, 8.8], [3.738, 6.168, 3.631], [5.658, 3.331, 4.09], [4.154, 1.71, 6.256], [7.29, 0.093, 7.854], [8.777, 1.09, 4.167], [2.298, 5.561, 10.781], [3.789, 3.95, 9.155], [5.0, 4.505, 6.612], [2.603, 8.361, 7.326], [5.386, 6.381, 5.325], [8.071, 3.531, 7.592], [6.725, 7.851, 7.921], [1.322, 6.625, 5.098], [6.786, 6.142, 9.502], [1.409, 4.462, 3.271], [3.843, 8.796, 9.815], [10.045, 5.99, 8.45], [9.267, 0.136, 9.264], [5.853, 0.109, 10.562], [8.357, 5.359, 11.094], [0.79, 2.997, 9.836], [0.747, 10.578, 6.316], [0.934, 7.783, 9.838], [8.212, 10.765, 5.783], [10.772, 9.312, 0.745], [8.231, 4.64, 2.729], [5.455, 7.282, 10.948], [2.794, 8.196, 3.303], [11.072, 4.508, 0.78], [9.806, 3.745, 9.118], [1.746, 1.325, 1.968], [6.071, 4.067, 8.747], [3.978, 11.055, 0.635], [5.819, 5.638, 1.373], [3.795, 10.118, 5.581], [9.538, 6.581, 4.728], [1.594, 5.71, 7.876], [0.008, 4.21, 5.658], [10.25, 6.443, 1.99], [1.669, 1.897, 4.773]]}}, "structure_relaxed_by_dft": {"cubic_cell_side_angstrom": 11.234, "positions_angstrom": {"H": [[4.593, 1.317, 7.612], [0.805, 10.977, 10.396], [3.273, 2.967, 8.241], [5.696, 2.804, 0.502], [5.782, 6.281, 2.62], [7.834, 2.262, 10.717], [3.659, 4.773, 6.922], [4.085, 8.104, 7.402], [6.69, 6.568, 4.702], [2.678, 0.641, 9.241], [8.264, 9.585, 3.082], [2.346, 3.838, 2.332], [3.462, 3.225, 10.467], [4.747, 7.52, 5.83], [8.083, 7.797, 1.317], [3.704, 5.524, 2.181], [4.948, 9.642, 6.458], [7.705, 2.368, 1.703], [0.923, 0.109, 2.316], [10.168, 5.476, 7.087], [10.136, 1.378, 6.79], [8.116, 2.409, 6.591], [0.767, 2.351, 1.68], [7.221, 8.112, 4.602], [8.117, 4.75, 6.76], [1.096, 9.61, 1.002], [9.391, 2.412, 4.579], [8.504, 6.255, 5.725], [11.171, 10.145, 3.335], [9.965, 3.61, 6.028], [6.641, 1.413, 7.818], [0.074, 0.275, 4.318], [8.828, 3.902, 10.404], [9.217, 3.684, 2.531], [10.309, 3.199, 0.86], [3.407, 5.235, 0.395], [7.597, 4.165, 4.888], [5.235, 8.457, 2.08], [4.588, 4.141, 3.361], [9.887, 0.463, 3.327], [4.915, 4.465, 1.157], [10.127, 1.259, 1.038]], "N": [[1.083, 4.308, 7.042], [0.404, 6.482, 8.884], [2.67, 0.955, 0.588], [1.756, 7.174, 0.041], [2.488, 2.08, 6.318], [3.873, 9.206, 4.142], [2.318, 5.477, 4.298], [0.798, 0.435, 5.006], [7.13, 4.147, 3.98], [3.384, 9.494, 0.112], [2.368, 9.825, 6.49], [0.289, 5.264, 2.251], [1.313, 8.042, 4.137], [1.917, 6.94, 6.702], [11.049, 5.826, 5.103], [2.283, 8.505, 9.038], [10.654, 8.114, 2.012], [1.075, 4.293, 10.966], [5.128, 3.058, 5.67], [2.778, 5.366, 9.142], [4.413, 10.919, 2.297], [4.302, 0.441, 5.126], [9.019, 6.153, 3.179], [2.701, 1.672, 3.374], [10.806, 8.65, 10.43], [5.632, 1.877, 3.185], [0.732, 3.273, 4.397], [9.888, 5.764, 0.459], [7.39, 5.008, 1.216], [9.932, 8.261, 4.739]], "Si": [[7.301, 10.853, 0.966], [10.019, 9.235, 6.194], [6.369, 2.392, 10.478], [9.487, 0.106, 0.355], [7.256, 9.516, 4.175], [5.185, 9.569, 3.068], [9.196, 9.006, 9.76], [7.158, 1.308, 2.584], [7.438, 8.603, 0.224], [2.349, 8.479, 1.02], [4.24, 0.928, 3.464], [1.717, 0.92, 10.355], [11.081, 8.716, 3.578], [8.946, 7.898, 7.827], [1.562, 2.753, 7.668], [11.065, 0.865, 7.849], [5.839, 9.733, 8.851], [3.742, 6.107, 3.529], [5.618, 3.344, 4.046], [4.184, 1.736, 6.258], [7.274, 0.081, 7.868], [8.841, 1.11, 4.17], [2.246, 5.548, 10.817], [3.824, 3.984, 9.227], [5.105, 4.555, 6.614], [2.634, 8.358, 7.361], [5.342, 6.339, 5.197], [8.068, 3.504, 7.582], [6.662, 7.753, 7.732], [1.342, 6.621, 5.117], [6.897, 6.123, 9.388], [1.404, 4.444, 3.275], [3.851, 8.793, 9.812], [10.037, 5.96, 8.462], [9.275, 0.078, 9.249], [5.805, 0.162, 10.524], [8.345, 5.368, 11.07], [0.751, 2.989, 9.829], [0.781, 10.573, 6.351], [0.916, 7.777, 9.847], [8.28, 10.808, 5.817], [10.781, 9.314, 0.764], [8.177, 4.704, 2.734], [5.535, 7.289, 10.825], [2.812, 8.179, 3.299], [11.03, 4.476, 0.805], [9.794, 3.704, 9.107], [1.742, 1.295, 1.99], [6.094, 4.032, 8.756], [3.975, 11.044, 0.64], [5.768, 5.659, 1.267], [3.836, 10.095, 5.593], [9.538, 6.597, 4.752], [1.608, 5.715, 7.9], [0.016, 4.216, 5.674], [10.254, 6.448, 2.002], [1.679, 1.882, 4.792]]}}, "run_times": ["melt and quenches on learned NEPs in LAMMPS, and an anneal on PET-MAD-S 1.6, 6 runs (128 to 132 atoms): 3,506 to 6,059 s each on 4 vCPUs (Intel Xeon).", "r²SCAN+rVV10 relaxation in VASP, 6 runs (128 to 132 atoms): 527 to 978 s each on 16 vCPUs (AMD EPYC, Intel Xeon).", "r²SCAN response to a field in VASP, 4 runs (129 to 132 atoms): 1,289 to 2,078 s each on 16 vCPUs (AMD EPYC).", "r²SCAN+rVV10 force constants in VASP, 4 runs (129 to 132 atoms): 770 to 1,198 s each on 16 vCPUs (AMD EPYC).", "r²SCAN+rVV10 elastic constants in VASP, 6 runs (128 to 132 atoms): 694 to 1,306 s each on 16 vCPUs (AMD EPYC, Intel Xeon).", "HSE06 levels in VASP, 4 runs (129 to 132 atoms): 82 to 207 s each on 16 vCPUs (AMD EPYC, Intel Xeon).", "r²SCAN optical spectrum in VASP, 4 runs (129 to 132 atoms): 323 to 628 s each on 16 vCPUs (AMD EPYC, Intel Xeon)."]}